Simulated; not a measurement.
{"film": "amorphous In–Zn oxide (In:Zn = 1:3)", "defect": "two H in an oxygen vacancy", "method": "Plane-wave PAW DFT in VASP 6.6.1, with the potentials In_d, Ga_d_GW, Zn, O and H, at 450 eV, in a periodic amorphous cell of about 72 metal atoms, made self-consistent at the one k-point (¼, ¼, ¼). Each run begins with a rough one in PBEsol, which in a charged cell gives a BRMIX warning, as it starts from neutral atoms. Every run is a single point at a structure that r²SCAN relaxed in our DFT code, in a cell that a learned potential had quenched. A defect's structure is a minimum from a search about one site. It needn't be the lowest there, nor its charge the stable one. The cell has one defect for about 100 O, and a uniform background cancels any charge. Its O are matched to the perfect film's by the least movement, which also names any vacant site, and a distance from the defect is from the nearest of that site and its H. r²SCAN and LAK are meta-GGAs, and HSE06 is a screened hybrid. A hyperfine coupling, as ESR or ENDOR sees it, is between the cell's one unpaired electron and a nucleus, with the atoms at rest, scalar relativity and no spin–orbit coupling. It has an isotropic (Fermi contact) part and a dipolar one, and its principal values include both. The core's polarisation is included for O, and left out for the metals. The nuclear g-factors are 5.586 for ¹H, −0.758 for ¹⁷O, 1.231 for ¹¹⁵In, 1.344 for ⁶⁹Ga and 0.350 for ⁶⁷Zn, from PySCF's table. An atom's spin is that within its own sphere, so the atoms' spins add up to less than one, and H's small sphere holds only about 37% of a neutral H atom's. The spread is the share of the atoms over which the spin lies, by the participation ratio of their spins' sizes. The pattern's standard deviation is that in field of all the ESR lines together, resolved splittings included, from the couplings of all the cell's In, Ga and H, taken as those isotopes, over all directions, at a g of 2 and in a much greater field. It isn't one line's width, and where one nucleus gives most of it, ESR may see separate lines. In, Ga and Zn count as bonded to O within 2.65, 2.35 and 2.5 Å, and to H within 2.45, 2.2 and 2.25, and H to O within 1.3.", "film's_making": "The film is modelled by 7 cubic, periodic and stoichiometric cells of 153 atoms, with no surface and no hydrogen of their own. A learned potential cooled each from a melt, at 30 K/ps from 1,900 to 700 K, at no pressure. Most compositions were cooled more slowly, but those like this one then tend to crystallise. 3 more of this film's cells were dropped for beginning to crystallise. r²SCAN relaxed the cells to zero pressure, though a cube keeps a shear stress of about 1 GPa, and aged them: it put a vacancy (neutral, and +2) or a proton at each O, or a hydride beside each metal atom, relaxed, undid that and relaxed again, and kept any form that was over 0.04 eV lower with no O–O or metal–metal bond. A wider search can still find lower ones. A sputtered or ALD film isn't made so, and its structure may differ.", "known_errors": "Such a form is almost never the stable one, and many sites have none. Of about 2,100, 99% lay over the mean of the two neighbouring charges in HSE06, and a neutral H atom by 1.7 to 3.2 eV. In eight small radicals in r²SCAN, each element's largest principal values were on average within 3% of those of PySCF with all electrons. In another, whose spin lies in a p orbital of O, r²SCAN's isotropic part there was 50% too large, and HSE06's 4%. At a Zn with spin in its d shell, the core's term that is left out can exceed the isotropic coupling. In six defects' cells in r²SCAN, four k-points moved the largest isotropic coupling by at most 3%, though in three the gap closed, so a larger cell, which wasn't tried, might not hold the electron so. LAK's and HSE06's values are at r²SCAN's structure, and would differ at their own. No second code has repeated a film.", "lab_check": "Against the largest principal values at ten nuclei, of interstitial Zn in ZnSe, H in CaF₂, muonium in MgO and the radicals ZnH, GaO and InO, HSE06's median miss was 5%, with eight within 30%, which passes our bars of 15% and three quarters. r²SCAN's was 5%, and LAK's 6%. But the only Ga and In among them, in GaO and InO, were 46 and 68% too small in HSE06, 30 and 44% in r²SCAN, and 10 and 12% in LAK. We found no measured coupling of a vacancy, or in a film.", "series": "Hyperfine couplings: pairs of H in oxygen vacancies in amorphous In–Zn oxide (In:Zn = 1:3)", "cell": {"name": "cell 7, site 131", "atoms_with_no_defect": "In18 Zn54 O81", "side_Å": 12.42, "film's_density_g/cm³": 6.03}, "charge": "+1", "hydrogen_is": "two H on metals", "metals_about_the_vacant_site_in_the_perfect_film": "InZn3", "about_this_form": ["This form is a minimum in r²SCAN, but not in HSE06. Relaxing it in HSE06 in our DFT code led to another structure, with a move of 1.2 Å and a formation energy about 2.7 eV lower, whose highest electron lies in the conduction band. All values here, HSE06's included, are at r²SCAN's structure."], "electrons": "one fewer than O²⁻, OH⁻, H⁻ and H₂ need, as with a neutral H atom or a hole on O", "energy_over_the_mean_of_the_two_neighbouring_charges'_forms_in_HSE06_in_dft,_which_is_positive_if_this_form_is_never_the_stable_one_eV": 2.1, "spin's_spread": {"r²SCAN": 0.048, "LAK": 0.048, "HSE06": 0.036}, "atom_with_the_most_spin_in_its_sphere": {"r²SCAN": "O 106", "LAK": "O 106", "HSE06": "O 106"}, "nuclei,_which_are_any_H_and_the_atoms_with_the_most_spin_or_contact_density": [{"nucleus": "¹H of atom 153", "neighbours_(and_how_many_O_each_metal_has)": "Zn at 1.80 Å (3 O), Zn at 1.81 Å (4 O); nearest O at 2.33 and 2.49 Å", "spin_in_s,_p_and_d": {"r²SCAN": "0.172 0.000 0.000", "LAK": "0.169 0.000 0.000", "HSE06": "0.205 0.000 0.000"}, "isotropic_coupling_MHz": {"HSE06": 777}, "principal_values_MHz": {"HSE06": [773, 777, 780]}}, {"nucleus": "¹H of atom 152", "neighbours_(and_how_many_O_each_metal_has)": "In at 1.83 Å (4 O), Zn at 1.86 Å (3 O); nearest O at 2.56 and 2.76 Å", "spin_in_s,_p_and_d": {"r²SCAN": "0.002 0.000 0.000", "LAK": "0.002 0.000 0.000", "HSE06": "0.003 0.000 0.000"}, "isotropic_coupling_MHz": {"HSE06": 11.6}, "principal_values_MHz": {"HSE06": [9.5, 9.8, 15.3]}}, {"nucleus": "¹⁷O of atom 106", "neighbours_(and_how_many_O_each_metal_has)": "Zn at 1.91 Å (4 O), Zn at 1.92 Å (3 O), Zn at 1.98 Å (4 O), Zn at 2.03 Å (4 O)", "from_the_defect_Å": 2.33, "in_the_perfect_film": "Zn at 1.86 Å (4 O), Zn at 1.96 Å (4 O), Zn at 2.03 Å (4 O), Zn at 2.04 Å (4 O)", "moved_from_there_Å": 0.29, "spin_in_s,_p_and_d": {"r²SCAN": "0.005 0.211 0.000", "LAK": "0.006 0.222 0.000", "HSE06": "0.006 0.239 0.000"}, "isotropic_coupling_MHz": {"HSE06": -28}, "principal_values_MHz": {"HSE06": [18, 18, -119]}}, {"nucleus": "¹⁷O of atom 86", "neighbours_(and_how_many_O_each_metal_has)": "In at 2.05 Å (6 O), In at 2.08 Å (4 O), In at 2.16 Å (6 O)", "from_the_defect_Å": 2.49, "in_the_perfect_film": "In at 2.03 Å (6 O), In at 2.07 Å (5 O), In at 2.10 Å (6 O)", "moved_from_there_Å": 0.13, "spin_in_s,_p_and_d": {"r²SCAN": "0.002 0.056 0.000", "LAK": "0.002 0.058 0.000", "HSE06": "0.002 0.051 0.000"}, "isotropic_coupling_MHz": {"HSE06": -14.2}, "principal_values_MHz": {"HSE06": [-4.2, -4.5, -33.8]}}, {"nucleus": "⁶⁷Zn of atom 35", "neighbours": "O at 1.91, 1.97, 2.04 and 2.41 Å; H at 1.81 Å; nearest metal Zn at 2.83 Å", "from_the_defect_Å": 1.81, "in_the_perfect_film": "O at 1.86, 1.93, 2.01 and 2.48 Å; nearest metal Zn at 2.79 Å", "moved_from_there_Å": 0.16, "spin_in_s,_p_and_d": {"r²SCAN": "-0.012 0.000 0.062", "LAK": "-0.012 -0.002 0.064", "HSE06": "-0.014 0.001 0.055"}, "isotropic_coupling_MHz": {"HSE06": -61.1}, "principal_values_MHz": {"HSE06": [-49.8, -60.1, -73.5]}}, {"nucleus": "⁶⁷Zn of atom 65", "neighbours": "O at 1.91, 1.91 and 1.92 Å; H at 1.80 Å; nearest metal Zn at 2.84 Å", "from_the_defect_Å": 1.8, "in_the_perfect_film": "O at 1.95, 1.96, 1.96 and 2.04 Å; nearest metal Zn at 2.92 Å", "moved_from_there_Å": 0.38, "spin_in_s,_p_and_d": {"r²SCAN": "-0.007 0.012 0.040", "LAK": "-0.007 0.010 0.042", "HSE06": "-0.008 0.014 0.037"}, "isotropic_coupling_MHz": {"HSE06": -37.9}, "principal_values_MHz": {"HSE06": [-24.0, -41.0, -48.7]}}, {"nucleus": "⁶⁷Zn of atom 41", "neighbours": "O at 1.90, 1.94, 1.95 and 2.03 Å; nearest metal Zn at 2.92 Å", "from_the_defect_Å": 4.0, "in_the_perfect_film": "O at 1.90, 1.94, 1.97 and 2.03 Å; nearest metal Zn at 2.80 Å", "moved_from_there_Å": 0.26, "spin_in_s,_p_and_d": {"r²SCAN": "-0.003 0.000 0.016", "LAK": "-0.003 0.000 0.016", "HSE06": "-0.003 0.001 0.010"}, "isotropic_coupling_MHz": {"HSE06": -11.9}, "principal_values_MHz": {"HSE06": [-8.6, -13.0, -14.2]}}, {"nucleus": "⁶⁷Zn of atom 39", "neighbours": "O at 1.94, 1.98, 2.02 and 2.06 Å; nearest metal Zn at 2.64 Å", "from_the_defect_Å": 3.96, "in_the_perfect_film": "O at 1.93, 2.03, 2.04 and 2.14 Å; nearest metal Zn at 2.74 Å", "moved_from_there_Å": 0.19, "spin_in_s,_p_and_d": {"r²SCAN": "-0.003 -0.001 0.011", "LAK": "-0.003 -0.001 0.012", "HSE06": "-0.003 0.000 0.008"}, "isotropic_coupling_MHz": {"HSE06": -13.2}, "principal_values_MHz": {"HSE06": [-11.0, -13.7, -15.0]}}], "ESR_pattern's_standard_deviation_mT": {"whole": {"r²SCAN": 12.2, "LAK": 12.0, "HSE06": 14.1}, "without_the_nucleus_that_adds_most": {"r²SCAN": 3.0, "LAK": 3.2, "HSE06": 2.8}}, "run_times": ["r²SCAN single point with spin, and hyperfine couplings, in VASP (154 atoms): 1,341 s on 16 vCPUs (AMD EPYC).", "LAK single point with spin, and hyperfine couplings, in VASP (154 atoms): 1,318 s on 16 vCPUs (AMD EPYC).", "HSE06 single point with spin, and hyperfine couplings, in VASP (154 atoms): 2,791 s on 32 vCPUs (Intel Xeon)."]}